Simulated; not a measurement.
{"formula": "K2SrNb6F18", "space_group": "R-3", "property": "refractive index and optical absorption", "method": {"name": "r²SCAN by independent particles, moved to HSE06's gap, without excitons, local fields, phonons or spin–orbit coupling", "program": "dft", "known_error": "In our tests on 54 crystals with direct gaps over 1.2 eV, it missed the refractive index measured below the gap by 3% on average, while Abbe numbers were about a quarter too high, and absorption near the edge was often only half the measured."}, "notes": ["The onsets share the error of HSE06's gap. We have no test on such crystals, and in our tests on other compounds of early transition metals HSE06 was usually wider than the measured gap, mostly an edge of absorption, by 0.4 to 1.0 eV.", "Coordinates of k are in the reciprocal axes of the conventional cell.", "The remaining notes are on the crystal's structure and ground state.", "The gap of a halide in r²SCAN is typically 25 to 35% too narrow, by our tests."], "values": {"refractive_index_at_long_wavelengths": 2.19, "electronic_permittivity": 4.79, "refractive_index_at_589_nm": 3.36, "refractive_index_at_589_nm_by_polarisation": {"across c": 3.27, "along c": 3.52}, "birefringence_at_long_wavelengths": 0.015, "birefringence_at_589_nm": 0.25, "abbe_number": null, "onset_of_direct_absorption_at_1_per_μm_eV": 2.23, "onset_above_band_gap_eV": 0.0, "onset_of_direct_absorption_at_10_per_μm_eV": 2.23, "direct_absorption_at_589_nm_per_μm": 0, "efficiency_of_an_ideal_solar_cell_0.5_μm_thick_by_direct_absorption_percent": 8.0}, "structure": {"cell": {"a": 7.886, "c": 22.657}, "sites": [["K", "6c", 0, 0, 0.2781], ["Sr", "3a", 0, 0, 0], ["Nb", "18f", 0.0397, 0.2186, 0.5494], ["F", "18f", 0.0414, 0.2313, 0.392], ["F", "18f", 0.0459, 0.2711, 0.9383], ["F", "18f", 0.062, 0.2397, 0.1684]], "relaxed_in": "r²SCAN", "starting_structure": "a guess, made by putting other elements into another crystal's structure, and relaxing or resizing it with learned potentials"}, "ground_state": {"method": "r²SCAN", "program": "dft", "energy_above_hull_meV_per_atom": 0, "magnetic_order": "none"}, "notes_on_the_results": {"notes": ["Every transition is moved up by 0.58 eV, which makes the least direct gap 2.23 eV, as in HSE06. That is also its band gap, to within 0.02 eV.", "The transition across r²SCAN's least direct gap, at the zone-boundary point k = (0, 0.5, 1), is weak: its Kane energy 2|p|²/m is 0.56 eV, as a mean over polarisations (0.46 across c and 0.78 along c). That is summed over the 2 transitions within about 0.03 eV of the lowest. The first transition at that point whose mean Kane energy is 1 eV or more lies 1.83 eV higher. But absorption is strong just above that gap, so the transition across the least direct gap doesn't describe the edge.", "Up to 9 eV, the mean ε₂, smoothed by 0.1 eV, has 7 peaks, of which the lowest in energy and the most prominent are 1.5 at 3.3 eV, 16 at 4.1 eV, 12 at 5.6 eV and 4.5 at 6.8 eV.", "The mean index doesn't rise from 656 nm to 486, where it is 2.69 and 1.16, so it has no Abbe number.", "Sunlight (AM1.5G) offers 10.2 mA/cm² above the band gap of 2.22 eV, of which a film 500 nm thick on a mirror, with no reflection at its front, absorbs 4.6. With only the radiative loss of a perfect absorber with that gap, a film's efficiency would be 8.0%."]}, "run_times": {"this_property": ["HSE06 single point with band energies (27 atoms, 25 k-points, bands at 4 k-points): 77 s on 16 vCPUs (Intel Xeon).", "r²SCAN single point with independent-particle optics (27 atoms, 50 k-points, 236 bands, k·p interpolation between the k-points): 95 s on 4 vCPUs (Intel Xeon).", "r²SCAN single point with independent-particle optics (27 atoms, 50 k-points, 1 k-point for the optics, 75 empty bands): 41 s on 4 vCPUs (Intel Xeon).", "Together these used 30 vCPU-minutes."]}}